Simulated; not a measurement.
{"formula": "Ca2MgAgN", "space_group": "P4/mmm", "property": "optical response and colour of a metal", "method": {"name": "r²SCAN", "program": "dft", "known_error": "In our tests on 21 metals, its reflectance near 633 nm missed the measured one by 4 percentage points in the median, but by 19 to 28 in copper, TiN and AuAl₂, and in an earlier test by 38 in VN."}, "notes": ["The spectrum is that of independent particles, without local fields or spin–orbit coupling. The free electrons' damping isn't calculated, but taken as 0.1 eV. The transitions between bands are smeared by 0.1 eV, and their lifetimes, which would smooth peaks and dips, are left out.", "A reflectance is a flat surface's at normal incidence, and the colour is that of its mirror reflection in daylight. They and ε are means over polarisations. The film is free-standing and has that mean ε, and the sunlight is AM1.5G. The sphere is far smaller than the wavelength, and a value for a range is a mean over photon energy. The dip is the lowest clear local minimum from 390 to 750 nm, and its place is only rough.", "r²SCAN puts the filled d bands of Ag too high, so any transitions from them begin too low, in a true metal by some tenths of an eV.", "The lowest plasmon is taken as the first energy at which ε₁ rises through zero with an ε₂ under 2, or under 5 if that zero is sharp. The strongest peak of energy loss can lie far higher."], "values": {"unscreened_plasma_energy_of_free_electrons_eV": 3.94, "least_unscreened_plasma_energy_over_polarisations_eV": 3.31, "polarisation_of_plasmon_and_onset": "across c", "lowest_plasmon_eV": 1.73, "interband_onset_eV": null, "width_of_clear_window_above_plasmon_eV": 0.0, "reflectance_percent": {"450 nm": 41, "550 nm": 29, "633 nm": 17, "650 nm": 15}, "permittivity_at_633_nm": {"ε1": 3.3, "ε2": 2.9}, "dip_in_reflectance": {"wavelength_nm": 650, "reflectance_percent": 15}, "interband_ε2": {"0.5 eV": 50, "0.75 eV": 21, "1 eV": 8.3, "1.25 eV": 4.0, "1.5 eV": 2.4, "2 eV": 3.3, "3 eV": 8.1, "5 eV": 3.2}, "colour_CIELAB": {"L*": 60, "a*": -6, "b*": -16, "C*": 17}, "sunlight_absorbed_by_an_opaque_piece_percent": 46, "daylight_through_a_10_nm_film_percent": 53, "width_of_hyperbolic_range_eV": 0.0, "absorption_of_a_small_sphere_in_water_um2_per_um3": {"400 to 700 nm": 21, "700 to 1350 nm": 23}, "mean_interband_ε2_from_800_to_2500_nm": 14}, "structure": {"cell": {"a": 4.911, "c": 4.234}, "sites": [["Ca", "2e", 0, 0.5, 0.5], ["Mg", "1a", 0, 0, 0], ["Ag", "1c", 0.5, 0.5, 0], ["N", "1b", 0, 0, 0.5]], "relaxed_in": "r²SCAN", "starting_structure": "a calculated one from the Alexandria database"}, "ground_state": {"method": "r²SCAN", "program": "dft", "energy_above_hull_meV_per_atom": 89, "magnetic_order": "none"}, "notes_on_the_results": {"notes": ["The free electrons' plasma energy is 3.94 eV (4.2 across c and 3.3 along c). The plasmon is given for light polarised across c, where the crystal conducts best. With the transitions between bands, the lowest plasmon lies at 1.73 eV, where that polarisation's ε₁ rises through zero and ε₂, with the free electrons' part, is 1.6. By axis, the lowest plasmons are: 1.73 eV across c and 1.88 eV along c.", "Up to 8 eV, the mean ε₂ of the transitions between bands has local peaks of 10 at 2.6 eV and 2.8 at 7.1 eV. For light polarised across c, the ε₂ of the transitions between bands is already over 1 at 0.3 eV, the lowest energy that is looked at, so no onset is given. It is over 1 at the plasmon, so no clear window, in which it would stay under 1, opens there.", "At 633 nm, depending on the polarisation, it reflects 18% across c and 14% along c, a contrast of 4 points.", "Between 0.5 and 5 eV, a small sphere of it in water absorbs with its most prominent peak at 1.57 eV, where its cross-section for each volume is 76 μm² per μm³ and ε is −3.4 + 1.7i for the polarisation that absorbs most. The sphere's plasmon needs ε₁ near −3.5 and a small ε₂.", "From 7.11 eV to 8 eV, the highest that is looked at, ε₁ is negative for one polarisation and positive for another, and that is the widest of several such stretches. But to count as hyperbolic it has to be larger in size than ε₂ in both, and no such range is 0.05 eV wide. Within that stretch it comes nearest at 7.36 eV, where ε is 1.2 + 2.1i across c and −1.1 + 1.9i along c."]}, "run_times": {"this_property": ["r²SCAN single point with independent-particle optics (5 atoms, 588 k-points, 294-point k-mesh for the optics, 68 bands, k·p interpolation between the k-points): 28 s on 4 vCPUs (AMD EPYC)."]}}